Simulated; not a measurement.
{"what": "The passage of one Ag atom through monolayer 1T-HfSe₂ with two Se vacancies, one in each face and as close as they can be.", "series": ["Metals through monolayer 1T-HfSe₂ with two Se vacancies, one in each face and as close as they can be (the metal changes)", "Ag through openings in monolayer 1T-HfSe₂ (the opening changes)", "Ag through sheets with two chalcogen vacancies, one in each face and as close as they can be (the sheet changes)"], "method": "Plane-wave PAW DFT in our DFT code, with a smooth cutoff about 450 eV, Gaussian smearing of 0.01 eV, a dipole correction and a search for lower electronic states at each minimum and top. Structures, and every value that names no other method, are from r²SCAN+rVV10 on Γ alone, at its own lattice constant. The values of HSE06+rVV10, rev-vdW-DF2, RPBE are single points at those structures, and not their own minima or saddles. HSE06's rVV10 has our DFT code's own fitted damping. RPBE has no dispersion. Each value under energies includes the change that r²SCAN+rVV10 gave on a Γ-centred 3×3 k-mesh. The periodic cell is neutral, with one guest, and the sheet free-standing, with no substrate, metal film or field. Energies are static, with no zero-point or thermal terms, and with collinear spin and no spin–orbit coupling.", "search": "The learned potential PET-MAD-S 1.6 proposed the structures: it dropped the atom on up to ten spots of each face (or of one, where they're alike) and put it at 16 random places in the sheet, all within 3.5 Å of the defect's middle, and relaxed 5 ways through, of which 1 had its minima relaxed in DFT. The minima and tops given here were then relaxed in r²SCAN+rVV10, with every atom free and the cell fixed, the tops by a climbing elastic band. The atom was also dropped into the widest channel in r²SCAN+rVV10 itself. The path is the lowest over all those hops, which may be joined through copies by symmetry. Hops that looked far lower than the highest weren't climbed. No path was tried on which the atom stays behind in place of one of the sheet's, so a lower route may exist.", "lab_check": "The barriers are unchecked, as we found no measured one for a metal's passage through a known opening. Against related measurements, mostly on supported sheets or bulk crystals, r²SCAN+rVV10 missed two of our marks. Taking a top under the free atom's energy plus 0.3 eV as passable, it gave 4 of 5 reported outcomes (3 of them inferred with DFT's help), but not the only one that was blocked, Au at bilayer silica. For K on graphene it gave a binding 46% (0.46 eV) stronger, and a height just over 7% lower, than those on graphite, against marks of 25% and 7%. It met our marks on 6 bond lengths in graphene's holes (1.2% off on average; 4 are EXAFS fits of N-doped carbon powders) and on adatoms' sites and magnetism (5 of 6 right, but not Co's site).", "known_errors": "The search can miss a lower path or minimum. A second one, with other random starts and twice the effort, moved 5 of 58 random cases' barriers by over 0.1 eV: one down by 0.4 eV (53%), and four up by 8 to 14%. Another learned potential led DFT to a barrier over 0.1 eV lower in 2 of 27 (by 4 to 5%), and to such a deeper minimum in 1 of 28 (by 7% of its binding). Cells about twice as large moved 10 barriers by 0.05 eV on average (1.5% of their mean, but 45% of the smallest), and their binding energies by up to 7%, though the cases that depend most on the k-mesh weren't among them. In 4 cases VASP, on the same structures, differed by up to 0.02 eV in the barrier (at most 8%) and up to 0.13 eV in the binding energy (29% of that one).", "definitions": "A minimum counts if the guest has pulled none of the sheet's atoms from its place and lies within 4.3 Å of the defect's axis, or else only where no other was found. A landing is the lowest such one that an atom dropped from that side relaxed into, which can lie within the sheet, or at which the proposed paths stopped at over 2.1 Å from the middle on that side, if the way from there has the same top. A barrier is the path's top over that landing, so it leaves out the energy to get away again afterwards. The binding energy is the free atom's and the empty sheet's, less that of the deepest minimum that counts, which needn't lie on the path. A height is over the sheet's middle plane, as that lies about the atom. The solid metal is fcc Ag.", "empty_sheet": {"cell": "Hf16Se30", "unstrained_lattice_constant_A": 3.755, "faces_are_alike": true, "widest_straight_channel_radius_to_the_nuclei_A": 2.28, "cell_moment_muB": {"r²SCAN+rVV10": 2.0, "HSE06+rVV10": 2.0, "rev-vdW-DF2": 2.0, "RPBE": 2.0}, "about_the_moments": "On the finer k-mesh r²SCAN+rVV10 gives the cell 1.78 μB, so these moments, and the splitting of any levels, come partly from the coarser one.", "highest_filled_and_lowest_empty_level_from_the_upper_vacuum_eV": {"r²SCAN+rVV10": [-4.89, -4.8], "HSE06+rVV10": [-4.94, -4.68]}, "about": "This is the lowest form that was found from starts near the plain cut. One whose atoms have hopped to other sites could be lower.", "largest_move_as_the_opening_relaxed_A": 0.4}, "free_atom_moment_muB": {"r²SCAN+rVV10": 1.0, "HSE06+rVV10": 1.0, "rev-vdW-DF2": 1.0, "RPBE": 1.0}, "outcome": "In r²SCAN+rVV10 the opening holds the atom 1.8 eV more tightly than the perfect sheet does, so getting away costs more than passing.", "energies": {"barrier_from_above_eV": {"r²SCAN+rVV10": 1.03, "HSE06+rVV10": 1.07, "rev-vdW-DF2": 1.0, "RPBE": 1.25}, "binding_energy_eV": {"r²SCAN+rVV10": 3.25, "HSE06+rVV10": 3.05, "rev-vdW-DF2": 3.04, "RPBE": 2.27}, "top_over_the_free_atom_eV": {"r²SCAN+rVV10": -2.22, "HSE06+rVV10": -1.98, "rev-vdW-DF2": -2.04, "RPBE": -1.02}, "deepest_minimum_over_the_solid_metal_eV": {"r²SCAN+rVV10": -0.08}, "top_over_the_solid_metal_eV": {"r²SCAN+rVV10": 0.95}, "deepest_minimum_over_an_adatom_on_the_perfect_sheet_eV": {"r²SCAN+rVV10": -1.75, "HSE06+rVV10": -1.63, "rev-vdW-DF2": -1.73, "RPBE": -1.53}, "top_over_an_adatom_on_the_perfect_sheet_eV": {"r²SCAN+rVV10": -0.72, "HSE06+rVV10": -0.56, "rev-vdW-DF2": -0.73, "RPBE": -0.28}}, "agreement": {"barrier_from_above": "The 4 functionals span 0.25 eV (24% of r²SCAN+rVV10's value), and agree on the sign.", "binding_energy": "The 4 functionals span 0.98 eV (30% of r²SCAN+rVV10's value), and agree on the sign.", "top_over_the_free_atom": "The 4 functionals span 1.20 eV (54% of r²SCAN+rVV10's value), and agree on the sign."}, "rates": {"about": "log₁₀ of the passages a second of an atom at the upper landing, by Arrhenius's law with an assumed, and not calculated, attempt frequency of 10¹³ per second. It leaves out getting away on the far side, and the atom's leaving by easier ways.", "at_100_C": {"r²SCAN+rVV10": -0.9, "HSE06+rVV10": -1.5, "rev-vdW-DF2": -0.5, "RPBE": -3.9, "spread_in_decades": 3.4}, "at_400_C": {"r²SCAN+rVV10": 5.3, "HSE06+rVV10": 5.0, "rev-vdW-DF2": 5.5, "RPBE": 3.6, "spread_in_decades": 1.9}}, "landing_from_above": {"height_A": 1.61, "nearest_neighbours_A": {"Hf": [2.87, 2.87, 2.93]}, "guest_hirshfeld_moment_muB": 0.01, "guest_bader_charge_e": -0.48, "largest_move_of_a_sheet_atom_A": 0.22, "cell_moment_muB": {"r²SCAN+rVV10": 1.0, "HSE06+rVV10": 1.0, "rev-vdW-DF2": 1.0, "RPBE": 1.0}, "about_the_moments": "On the finer k-mesh r²SCAN+rVV10 gives the cell 0.78 μB, so these moments, and the splitting of any levels, come partly from the coarser one.", "highest_filled_and_lowest_empty_level_from_the_upper_vacuum_eV": {"r²SCAN+rVV10": [-4.82, -4.71], "HSE06+rVV10": [-4.86, -4.59]}}, "top_of_the_path": {"height_A": 0.04, "nearest_neighbours_A": {"Hf": [2.64, 2.64, 2.79], "Se": [2.75, 2.75]}, "guest_hirshfeld_moment_muB": 0.01, "guest_bader_charge_e": -0.55, "largest_move_of_a_sheet_atom_A": 0.29, "cell_moment_muB": {"r²SCAN+rVV10": 1.0, "HSE06+rVV10": 1.0, "rev-vdW-DF2": 1.0, "RPBE": 1.0}, "about_the_moments": "On the finer k-mesh r²SCAN+rVV10 gives the cell 0.79 μB, so these moments, and the splitting of any levels, come partly from the coarser one.", "highest_filled_and_lowest_empty_level_from_the_upper_vacuum_eV": {"r²SCAN+rVV10": [-5.0, -4.86], "HSE06+rVV10": [-5.05, -4.74]}, "energy_of_bending_the_sheet_alone_eV": 0.39}, "path": {"about": "From above to below, in r²SCAN+rVV10, without the finer mesh. Energies count from the landing from above, and the images' include the smearing's entropy.", "steps": [{"minimum_eV": 0.0, "height_A": 1.61, "nearest_neighbours_A": {"Hf": [2.87, 2.87, 2.93]}}, {"hop": "climbed", "top_eV": 1.11, "images_height_A": [1.61, 1.25, 0.61, 0.04, -0.65, -1.23, -1.47, -1.61], "images_eV": [0.0, 0.17, 0.82, 1.11, 0.82, 0.45, 0.14, 0.0], "images_cell_moment_muB": [1.0, 1.0, 1.0, 1.0, 1.0, 1.0, 1.0, 1.0]}, {"minimum_eV": 0.0, "height_A": -1.61, "nearest_neighbours_A": {"Hf": [2.87, 2.87, 2.93]}}], "crosses_this_far_from_the_axis_A": 0.8}, "structures": {"about": "Cartesian positions in Å, from r²SCAN+rVV10, of the guest and of 24 of the sheet's atoms about its way.", "cell": [[15.019, 0.0, 0.0], [-7.51, 13.007, 0.0], [0.0, 0.0, 17.0]], "empty": ["Hf -1.10 1.91 0.00", "Hf -2.87 4.96 0.00", "Se -0.92 3.84 1.60", "Se -2.86 2.72 -1.60", "Hf 2.87 -4.96 0.00", "Hf 1.10 -1.91 0.00", "Se 2.86 -2.72 1.60", "Se 0.92 -3.84 -1.60", "Hf 3.10 1.79 -0.24", "Se 4.64 0.57 1.47", "Se 2.68 -0.51 -1.49", "Hf 0.95 4.90 -0.06", "Se 2.81 3.73 1.47", "Se 0.90 2.58 -1.49", "Se -0.95 5.95 -1.60", "Hf 4.72 -1.63 -0.06", "Se 4.85 2.80 -1.69", "Hf -4.72 1.63 0.06", "Se -2.68 0.51 1.49", "Se -4.64 -0.57 -1.47", "Hf -0.95 -4.90 0.06", "Hf -3.10 -1.79 0.24", "Se -0.90 -2.58 1.49", "Se -2.81 -3.73 -1.48"], "landing_from_above": ["Ag 0.87 0.51 1.58", "Hf -1.03 2.00 0.03", "Hf -2.88 4.97 -0.02", "Se -0.92 3.90 1.63", "Se -2.85 2.73 -1.58", "Hf 2.87 -4.98 -0.02", "Hf 1.21 -1.89 0.03", "Se 2.92 -2.75 1.63", "Se 0.94 -3.84 -1.58", "Hf 2.92 1.69 -0.15", "Se 4.62 0.53 1.51", "Se 2.76 -0.56 -1.57", "Hf 0.97 4.94 -0.07", "Se 2.77 3.74 1.51", "Se 0.89 2.67 -1.57", "Se -0.96 5.96 -1.61", "Hf 4.76 -1.64 -0.07", "Se 4.75 2.75 -1.61", "Hf -4.72 1.64 0.04", "Se -2.63 0.51 1.44", "Se -4.63 -0.56 -1.48", "Hf -0.94 -4.91 0.04", "Hf -3.12 -1.80 0.24", "Se -0.87 -2.54 1.44", "Se -2.80 -3.73 -1.47"], "top_of_the_path": ["Ag 0.71 0.41 0.03", "Hf -1.29 2.13 0.07", "Hf -2.91 5.03 0.01", "Se -0.96 4.00 1.68", "Se -2.97 2.81 -1.65", "Hf 2.90 -5.04 0.01", "Hf 1.20 -2.18 0.07", "Se 2.99 -2.83 1.68", "Se 0.94 -3.98 -1.65", "Hf 3.11 1.80 -0.30", "Se 4.62 0.58 1.44", "Se 2.75 -0.63 -1.49", "Hf 0.93 4.95 0.00", "Se 2.81 3.71 1.44", "Se 0.82 2.70 -1.49", "Se -0.95 5.97 -1.58", "Hf 4.76 -1.67 0.00", "Se 4.87 2.81 -1.75", "Hf -4.76 1.65 0.04", "Se -2.74 0.55 1.50", "Se -4.61 -0.57 -1.48", "Hf -0.95 -4.95 0.04", "Hf -3.05 -1.76 0.25", "Se -0.89 -2.65 1.50", "Se -2.79 -3.71 -1.48"]}, "run_times": ["relaxation with r²SCAN+rVV10 in our DFT code (3 atoms): 8 s on 8 vCPUs (AMD EPYC).", "starting structures, relaxed by the learned potential PET-MAD-S 1.6 (46 atoms): 51 s on 4 vCPUs (AMD EPYC).", "r²SCAN+rVV10 relaxations in our DFT code, with searches for lower electronic states, 20 runs (46 to 47 atoms): 120 to 891 s each on 16 vCPUs (AMD EPYC).", "a search for resting places and paths, by the learned potential PET-MAD-S 1.6 (47 atoms): 169 s on 8 vCPUs (AMD EPYC).", "r²SCAN+rVV10 climbing elastic band in our DFT code, with a search for lower electronic states at its top (47 atoms): 954 s on 16 vCPUs (AMD EPYC).", "single points in our DFT code, with searches for lower electronic states, by r²SCAN+rVV10, rev-vdW-DF2, RPBE, 4 runs (1 to 47 atoms): 30 to 1,360 s each on 16 vCPUs (AMD EPYC).", "HSE06+rVV10 single point in our DFT code, started from r²SCAN+rVV10's, with searches for lower electronic states, 3 runs (46 to 47 atoms): 33 to 58 s each on one H200.", "single points in our DFT code, with searches for lower electronic states, by r²SCAN+rVV10 (46 atoms): 394 s on 16 vCPUs (AMD EPYC).", "HSE06+rVV10 single point in our DFT code, started from r²SCAN+rVV10's, with searches for lower electronic states (1 atoms): 14 s on one H100.", "r²SCAN+rVV10 relaxation of the solid metal in our DFT code (1 atoms): 7 s on 8 vCPUs (AMD EPYC)."]}